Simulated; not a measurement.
{"property": "capture of carriers at a defect's level", "host": "α-Al₂O₃", "formula": "Al2O3", "space_group": "R-3c", "defect": "La on a site of Al next to Zr on a site of Al", "symbol": "La_Al–Zr_Al", "level": "(0/-1)", "method": "Every value is calculated by DFT, and not measured, in our plane-wave PAW DFT code. Each is under its method's name: the screened hybrid HSE06; DD-r²SCAN, which is r²SCAN with a share of 1/ε∞ = 0.322 of unscreened exact exchange; the middle-range hybrid HISS; or plain r²SCAN, whose gap is too narrow. The cell has 190 sites, on r²SCAN's lattice, with one mean-value k-point and smooth cutoffs centred on 510 eV (HSE06 and HISS) and 540 eV (DD-r²SCAN and r²SCAN). Each charge's start came from a search of many sites, shapes and spins in r²SCAN and HSE06, on an earlier build. HSE06 relaxed those starts. To find two states that a downhill path joins, one charge's structure is then given the other charge and relaxed. Each method relaxed both states at those spins, and followed each along the line through the minima, with closed shells kept unpolarised. Lower electronic states were searched for at both minima's structures, and not at the other points. The points take a looser SCF tolerance than the default, which moved a test's energy by under 0.2 meV. Where the carrier leaves its orbital on the defect, the difference of the two curves is extended as a straight line. Levels have Kumagai and Oba's correction (Phys. Rev. B 89, 195205), and count from that method's own band edges. The ions beyond the cell are added, as a second vibration that a point charge displaces, to the relaxation energies, Huang–Rhys factors, light, barriers and cross-sections. Cross-sections follow Alkauskas, Yan and Van de Walle (Phys. Rev. B 90, 075202), on each method's anharmonic curves. All take HSE06's electron–phonon coupling with the bands within 26 meV of the edge, uncorrected for the cell's charge, and a point charge's Sommerfeld factor at HSE06's harmonic mean mass. That analysis is by our own code. There is no spin–orbit coupling, dispersion term, vibrational entropy or narrowing of the gap by vibrations.", "lab_check": {"result": "This kind missed most of the marks that were set before it was compared with measurements. Only its levels passed. The figures are HSE06's, mostly for Si, Ge and GaN, and no gate oxide or silicon nitride was checked.", "levels": "Passed in HSE06 and DD-r²SCAN, and missed in the other two. 55 of 57 were found, and missed by 0.13 eV on average (10% of the gap), and by up to 0.67. DD-r²SCAN's missed by 0.13, HISS's by 0.18 and r²SCAN's by 0.28. Differences within a host missed by 0.14 eV, which is 90% of their mean size, though those over 0.2 eV had the right sign in 93% of pairs. The only three in oxides (Ga₂O₃ and ZnO) were all about 0.4 eV too shallow (34 to 71% of their depth). HSE06's gaps of GaN and AlN are 8% too narrow, and the other hybrids' 5 to 16% too wide. Oxides' gaps may be further off.", "relaxation_energies": "Missed. 20 were too large by 0.17 eV on average (53% of the measured mean), as an offset and not a factor, and the other hybrids' were larger still. In GaN about 0.07 eV of that comes from how the measured ones are defined. Changes within a host were good to 28%, and those over 0.1 eV had the right sign in 96% of pairs. Ten phonon energies were 37% too low, largely as they leave out the ions beyond the cell.", "light": "Missed. All 16 energies were too low, by 0.45 eV on average (17%; DD-r²SCAN's missed by 12% and HISS's by 11%) and by up to 1.3 in ZnO, though changes over 0.2 eV within a host all had the right sign. Ten widths in GaN were within 11% on average, but their order was unreliable.", "cross_sections": "Missed badly. 30 of 44 got a value. The 16 that release under three times their relaxation energy were off by a median factor of 10, and by up to 10⁵. The other 14 were off by a median factor of about 6,000, and by up to 10¹⁰ or more, nearly all too low, as were all 7 at attractive centres.", "barriers": "Missed. The cross-sections' own had a value for only 11, which missed by 0.02 eV on average, or as much as their size. Of the 16 classical barriers on the curves, 8 were under 0.1 eV, and the rest were 0.12 to 2.3 eV. So a high barrier or a small cross-section here doesn't show that the real capture is slow."}, "known_error": "A random sample, of 69 levels of 25 defects, was repeated in HSE06 in a cell about twice as large, at one k-point. In gaps over 2 eV the levels moved by 0.3% of the gap on average, the relaxation energies by 1.5% of their mean and the barriers by 5% of theirs. In narrower gaps those were 1.3%, 7% and 27%, the last mostly in a few cases. Cross-sections typically moved under twofold, but at worst by over 10⁵ (in Ge). By the later, fuller set of those repeats, about one in nine distances between the minima, and one in seven Huang–Rhys factors, moved by 10% or more. Searching 26 crossings in all coordinates changed their barriers by about 20% of their mean, and lowered 5 by over 0.1 eV. In a small cell, VASP's HSE06 repeated 172 sums of the two relaxation energies to 0.3% of their mean in the wider gaps, and to 0.5% in the narrower. In one more it ended in another electronic state, and was 55% higher. A barrier that rests on an extended curve is rough. Searching 61 defects again, with three times the random moves, found a lower state at 7 of their 183 stable charges (4%).", "definitions": "Q is the mass-weighted distance along the straight line from the higher charge's minimum (x = 0) to the lower's (x = 1). A charge's relaxation energy is its energy at the other's structure above its own minimum. Its phonon energy is from the cell's curvature along Q about that minimum, and its Huang–Rhys factor counts the phonons in its relaxation. A barrier on the curves is the least classical energy at which the two states meet, with the carrier at its band's edge. Tunnelling or a crossing off the line can make a real activation energy far lower, and a repulsive centre's field adds to it. Marcus's is (released − λ)²/4λ, for the mean relaxation energy λ, where the two are within twofold. A capture is inverted if it releases more than the final charge's relaxation energy. Light's energies are vertical ones, between the level and that band's edge. They're given where they lie in the gap and both charges keep the carrier on the defect, and don't show that it glows. A width is at half height, for a Gaussian. It takes one vibration along the line for all those in the cell, and so is narrower than they would give wherever soft and stiff ones both take part. A cross-section is for direct capture by many phonons alone, into one final structure, and is the coefficient over √(3kT/m), with the density-of-states mass. It leaves out capture through excited or hydrogen-like states, other vibrations, Auger capture and light, so a real one can be far larger. The carrier is taken to be in its band, though many oxides trap holes by themselves. A host's atom between the sites, with an empty site beside it, has sometimes just swung aside by about 1 Å, with its bonds whole. A small v is a vacancy.", "notes_with_values_in_HSE06_unless_they_name_another_method": ["Some of these results are doubtful; see the notes after them."], "band_gap_eV": {"HSE06": 8.11, "DD-r²SCAN": 10.15, "HISS": 9.45, "r²SCAN": 7.15}, "level_above_valence_band_eV": {"HSE06": 7.27, "DD-r²SCAN": 8.36, "HISS": 7.99, "r²SCAN": 6.47}, "distance_between_the_minima_u½Å": {"HSE06": 1.87, "DD-r²SCAN": 1.91, "HISS": 1.93, "r²SCAN": 1.81}, "longest_move_of_an_atom_Å": {"HSE06": 0.13, "DD-r²SCAN": 0.13, "HISS": 0.14, "r²SCAN": 0.12}, "part_of_each_relaxation_energy_from_ions_beyond_the_cell_eV": 0.39, "states": [{"charge": 0, "net_spin_μB": 1, "structure_in_HSE06": "One La lies 0.45 Å from a 6-fold site of Al, with 9 O at 2.15 to 2.95 Å. One Zr lies on a 6-fold site of Al, with 6 O at 2.08 to 2.13 Å. Those two atoms are 3.04 Å apart.", "relaxation_energy_eV": {"HSE06": 1.12, "DD-r²SCAN": 1.17, "HISS": 1.16, "r²SCAN": 1.12}, "phonon_energy_meV": {"HSE06": 42, "DD-r²SCAN": 42, "HISS": 41, "r²SCAN": 43}, "Huang_Rhys_factor": {"HSE06": 21.0, "DD-r²SCAN": 22.0, "HISS": 22.0, "r²SCAN": 20.0}}, {"charge": -1, "net_spin_μB": 2, "structure_in_HSE06": "One La lies 0.32 Å from a 6-fold site of Al, with 8 O at 2.17 to 3.09 Å. One Zr lies on a 6-fold site of Al, with 6 O at 2.11 to 2.20 Å. Those two atoms are 2.90 Å apart.", "relaxation_energy_eV": {"HSE06": 1.07, "DD-r²SCAN": 1.13, "HISS": 1.12, "r²SCAN": 1.05}, "phonon_energy_meV": {"HSE06": 40, "DD-r²SCAN": 42, "HISS": 41, "r²SCAN": 41}, "Huang_Rhys_factor": {"HSE06": 20.0, "DD-r²SCAN": 21.0, "HISS": 22.0, "r²SCAN": 19.0}}], "electron_capture": {"reaction": "La_Al–Zr_Al(0) + e⁻ → La_Al–Zr_Al(-1)", "centre": "neutral", "energy_released_eV": {"HSE06": 0.85, "DD-r²SCAN": 1.79, "HISS": 1.46, "r²SCAN": 0.69}, "barrier_rests_on_an_extended_curve_in": "DD-r²SCAN and HISS", "barrier_on_the_curves_eV": {"HSE06": 0.01, "HISS": 0.03, "r²SCAN": 0.03}, "Marcus's_barrier_eV": {"HSE06": 0.01, "DD-r²SCAN": 0.09, "HISS": 0.02, "r²SCAN": 0.04}, "emitted_light_eV": {"DD-r²SCAN": 0.66, "HISS": 0.33}, "absorbed_light_that_frees_the_carrier_eV": {"HSE06": 1.97, "DD-r²SCAN": 2.96, "HISS": 2.62, "r²SCAN": 1.8}, "direct_multiphonon_cross_section_at_300_K_cm²": {"HSE06": 1.4e-15, "DD-r²SCAN": 2.8e-16, "HISS": 1.2e-15, "r²SCAN": 6.7e-16}, "its_range_among_the_hybrids_in_decades": 0.7, "in_HSE06": {"coupling_eV_per_u½Å": 0.022, "coupling_taken_at": "La_Al–Zr_Al(-1)", "Sommerfeld_factor_at_300_K": 1.0, "coefficient_at_300_K_cm³_per_s": 2.6e-08, "cross_section_cm²": {"150 K": 2.1e-15, "450 K": 1e-15}, "its_activation_energy_near_300_K_eV": -0.02}}, "hole_capture": {"reaction": "La_Al–Zr_Al(-1) + h⁺ → La_Al–Zr_Al(0)", "centre": "attractive", "energy_released_eV": {"HSE06": 7.27, "DD-r²SCAN": 8.36, "HISS": 7.99, "r²SCAN": 6.47}, "barrier_on_the_curves_eV": {"HSE06": "over 2.5", "DD-r²SCAN": "over 2.5", "HISS": "over 2.5", "r²SCAN": "over 2.5"}, "Marcus's_barrier_eV": {"HSE06": "over 2.5", "DD-r²SCAN": "over 2.5", "HISS": "over 2.5", "r²SCAN": "over 2.5"}, "emitted_light_eV": {"HSE06": 6.15, "DD-r²SCAN": 7.19, "HISS": 6.83, "r²SCAN": 5.35}, "its_width_at_0_K_eV": {"HSE06": 0.64, "DD-r²SCAN": 0.65, "HISS": 0.65, "r²SCAN": 0.64}, "absorbed_light_that_frees_the_carrier_eV": {"DD-r²SCAN": 9.49, "HISS": 9.11}, "doubts_on_the_cross_section": "In HSE06 the capture releases over three times its relaxation energy, where one vibration gives far too little, and other routes usually take over. An attractive centre often captures much faster through its hydrogen-like states.", "direct_multiphonon_cross_section_at_300_K_cm²": {"HSE06": "under 1e-24", "DD-r²SCAN": "under 1e-24", "HISS": "under 1e-24", "r²SCAN": "under 1e-24"}, "in_HSE06": {"coupling_eV_per_u½Å": 0.011, "coupling_taken_at": "La_Al–Zr_Al(0)", "Sommerfeld_factor_at_300_K": 15.0}}, "agreement_between_methods": {"the_level_lies": {"in the gap's upper half": "HSE06, DD-r²SCAN, HISS and r²SCAN"}, "the_lower_barrier_on_the_curves_is": {"the electron's": "HSE06, DD-r²SCAN, HISS and r²SCAN"}, "the_electron's_capture_is": {"not inverted": "HSE06 and r²SCAN", "inverted": "DD-r²SCAN and HISS"}, "the_hole's_capture_is": {"inverted": "HSE06, DD-r²SCAN, HISS and r²SCAN"}, "range_of_λ_among_the_hybrids_as_percent_of_its_mean": 5}, "atoms_in_HSE06": {"orbital_that_takes_the_carrier": "By Löwdin's projections at x = 0.5 and one k-point, which can make like atoms differ, it has 83% on Zr1 (mostly d), and 0% on the half of the atoms that is furthest from the defect.", "bonds_and_near_distances_that_change_most_Å_from_0_to_-1": ["La1–Zr1 3.04 → 2.89", "O10–La1 2.953 → 3.098", "O12–La1 2.953 → 3.091", "O11–La1 2.953 → 3.076", "O5–Zr1 2.128 → 2.200", "O2–Zr1 2.077 → 2.148", "O13–La1 3.152 → 3.213"], "columns": "atom | place at x = 0, in Å from the defect's middle | move to x = 1, in Å | moments at x = 0 and 1, in μB | Bader charges likewise", "nearest_atoms": ["La1 | 0.00 0.00 1.52 | -0.02 -0.01 -0.13 | 0.11 0.25 | 2.03 1.93", "Zr1 | 0.00 0.00 -1.52 | -0.01 0.03 0.02 | 0.61 1.17 | 2.25 1.78", "O1 | -0.81 -1.67 -2.45 | -0.01 -0.02 -0.01 | 0.02 0.04 | -1.65 -1.68", "O2 | 1.85 0.13 -2.45 | 0.06 0.02 -0.01 | 0.02 0.05 | -1.65 -1.69", "O3 | -1.04 1.54 -2.45 | -0.03 0.02 -0.04 | 0.02 0.05 | -1.65 -1.68", "O4 | 0.87 -1.48 -0.27 | 0.06 -0.02 0.00 | 0.03 0.05 | -1.60 -1.62", "O5 | -1.72 -0.01 -0.27 | -0.10 -0.05 0.01 | 0.03 0.07 | -1.60 -1.64", "O6 | 0.85 1.49 -0.27 | 0.07 0.04 0.03 | 0.03 0.05 | -1.60 -1.63", "O7 | 2.11 -0.12 1.95 | -0.02 -0.01 0.02 | 0.00 0.01 | -1.64 -1.65", "O8 | -0.95 1.88 1.95 | 0.01 -0.01 0.02 | 0.00 0.01 | -1.64 -1.65", "O9 | -1.15 -1.77 1.95 | -0.01 0.00 0.02 | 0.00 0.01 | -1.64 -1.65", "O10 | 0.90 1.35 3.99 | 0.01 0.01 0.03 | 0.00 0.00 | -1.72 -1.72", "O11 | -1.62 0.10 3.99 | -0.01 0.00 0.03 | 0.00 0.00 | -1.72 -1.72", "O12 | 0.72 -1.45 3.99 | 0.00 -0.01 0.03 | 0.00 0.00 | -1.72 -1.72", "O13 | 1.46 2.76 1.94 | 0.01 0.02 0.02 | 0.00 0.00 | -1.72 -1.72"]}, "curves_in_HSE06": {"columns": "x | Q in u½Å | the cell's energy in eV above its own minimum, of La_Al–Zr_Al(0) | of La_Al–Zr_Al(-1). Brackets mark a point that the curve leaves out, as one charge's electrons are changing their state there or before it, and a dash one that wasn't obtained.", "points": ["-1.90 | -3.57 | 2.591 | –", "-1.39 | -2.61 | 1.398 | –", "-0.91 | -1.71 | 0.599 | –", "-0.44 | -0.82 | 0.140 | (1.324)", "0.00 | 0.00 | 0.000 | 0.672", "0.25 | 0.47 | 0.045 | 0.381", "0.50 | 0.94 | 0.181 | 0.170", "0.75 | 1.40 | 0.407 | 0.043", "1.00 | 1.87 | 0.724 | 0.000", "1.45 | 2.72 | 1.528 | 0.142", "1.93 | 3.61 | 2.692 | 0.603", "2.41 | 4.52 | 4.204 | 1.403", "2.92 | 5.46 | 6.136 | 2.603"]}, "host_crystal": {"primitive_cell_Å": ["-4.7596 0.0000 0.0000", "2.3798 -4.1219 0.0000", "-2.3798 1.3740 4.3321"], "supercell_matrix": [[-2, -3, -1], [0, 2, -1], [3, 0, -1]], "nearest_image_Å": 12.7, "means_over_directions_in_r²SCAN": {"optical_permittivity": 3.1, "static_permittivity": 10.1, "mean_longitudinal_optical_phonon_meV": 108}, "masses_of_one_band_and_valley_in_HSE06": {"electron": {"density_of_states": 0.38, "harmonic_mean": 0.38}, "hole": {"density_of_states": 2.1, "harmonic_mean": 0.9}}}, "notes_on_the_results": {"notes_with_values_in_HSE06_unless_they_name_another_method": ["This La_Al–Zr_Al(-1) lies 0.27 eV above the lowest that was found at that charge, and so is metastable. The level between the two charges' lowest states is at 6.99 eV from the valence band's edge."]}, "run_times": ["HSE06 relaxation and search for lower electronic states in our DFT code, 4 runs (190 atoms): 33 to 78 s each on one H100.", "HSE06 in our DFT code: both charges' relaxations, the points of both curves, and the searches for lower electronic states (190 atoms): 369 s on one H100.", "HSE06 relaxation of the perfect supercell, and band edges in the primitive cell, in our DFT code (190 atoms): 22 s on one H200.", "HSE06 electron–phonon couplings with the band edges in our DFT code (190 atoms): 160 s on one H100.", "DD-r²SCAN in our DFT code: both charges' relaxations, the points of both curves, and the searches for lower electronic states (190 atoms): 452 s on one H100.", "DD-r²SCAN relaxation of the perfect supercell, and band edges in the primitive cell, in our DFT code (190 atoms): 14 s on one H200.", "HISS in our DFT code: both charges' relaxations, the points of both curves, and the searches for lower electronic states (190 atoms): 414 s on one H100.", "HISS relaxation of the perfect supercell, and band edges in the primitive cell, in our DFT code (190 atoms): 28 s on one H200.", "r²SCAN in our DFT code: both charges' relaxations, the points of both curves, and the searches for lower electronic states (190 atoms): 1,061 s on 32 vCPUs (Intel Xeon 6975P-C).", "r²SCAN relaxation of the perfect supercell, and band edges in the primitive cell, in our DFT code (190 atoms): 12 s on 32 vCPUs (AMD EPYC)."]}